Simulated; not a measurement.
{"formula": "Pd2Au2Zn", "space_group": "I4/mmm", "property": "band gap", "method": {"name": "HSE06, without phonons or spin–orbit coupling", "program": "dft", "known_error": "In our tests HSE06 closed several narrow gaps, of up to 0.3 eV, and an optical one of 0.75 eV. A zero can also be false where the real crystal has a lower symmetry."}, "structure": {"cell": {"a": 2.938, "c": 18.009}, "sites": [["Pd", "4e", 0, 0, 0.4141], ["Au", "4e", 0, 0, 0.1939], ["Zn", "2a", 0, 0, 0]], "relaxed_in": "r²SCAN", "starting_structure": "a guess, made by putting other elements into another crystal's structure, and relaxing or resizing it with learned potentials"}, "values": {"band_gap_eV": 0.0, "band_gap_with_spin_orbit_eV": null}, "ground_state": {"method": "r²SCAN", "program": "dft", "energy_above_hull_meV_per_atom": 0, "band_gap_eV": 0.0, "band_gap_with_spin_orbit_eV": 0.0, "magnetic_order": "none"}, "notes_on_the_results": {"notes": ["HSE06 with spin–orbit coupling wasn't run, since so plain a metal would have no gap with it either."]}, "run_times": {"this_property": ["HSE06 single point with band energies (5 atoms, 243 k-points, bands at 10 k-points): 20 s on 16 vCPUs (Intel Xeon)."]}}